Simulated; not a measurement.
{"formula": "Rb3Sc2Cl9", "space_group": "R-3c", "property": "large polarons", "method": {"name": "r²SCAN+rVV10, by Fröhlich's model and Feynman's solution of it, from the band masses, the Born charges and the vibrations at Γ, with the response to a field in r²SCAN", "program": "dft", "known_error": "In our tests on six simple semiconductors and halides, the electrons' coupling lay within 20% of the value that follows from measurements in five (listed by Devreese, arXiv:cond-mat/0004497) and was half of it in CuCl (whose measured phonon we took from memory), and holes, edges of d or f bands and compounds of Pb, Bi or Po weren't tested."}, "notes": ["Masses are in electron masses, at the polar phonons' energy from each band edge, and α is the Fröhlich coupling. The model leaves out short-range forces, which can trap a carrier whatever its α.", "The remaining notes are on the crystal's structure and ground state.", "The gap of a halide in r²SCAN+rVV10 is typically 25 to 35% too narrow, by our tests."], "caution": "Some of these results are doubtful; see the notes after them.", "structure": {"cell": {"a": 12.278, "c": 17.531}, "sites": [["Rb", "18e", 0.3388, 0, 0.25], ["Sc", "12c", 0, 0, 0.1509], ["Cl", "18e", 0.8431, 0, 0.25], ["Cl", "36f", 0.005, 0.1746, 0.4131]], "relaxed_in": "r²SCAN+rVV10", "starting_structure": "a calculated one from the Materials Cloud three-dimensional crystals database, as copied in the data set Massive Atomic Diversity"}, "values": {"electron_frohlich_coupling": 19.1, "electron_polaron_binding_meV": null, "electron_polaron_mass_m_e": null, "hole_frohlich_coupling": 6.88, "hole_polaron_binding_meV": null, "hole_polaron_mass_m_e": null, "mean_longitudinal_polar_phonon_meV": 22}, "ground_state": {"method": "r²SCAN+rVV10", "program": "dft", "energy_above_hull_meV_per_atom": 0, "magnetic_order": "none"}, "notes_on_the_results": {"notes": ["ε∞ is 2.90 and ε₀ is 7.21, and 1/ε∞ − 1/ε₀, as a mean over directions, is 0.206. The longitudinal polar modes that screen most lie between 11 and 48 meV. One mean stands for them only roughly.", "Electrons, at Γ: the conductivity mass is 5.5, and α uses ⟨√m⟩² = 12. Summed over the polar modes, α is 19.06, and with a mean phonon of 22 meV the length √(ħ/2mω) is 3.8 Å. The polaron is bound by 903 meV, and its mass is 27000. With the band's anisotropy, the coupling adds to the polaron's mass, to first order, as α = 31.17 would in a round band. By direction and band, the masses run from about 2.5 to 74 or more, so one mass stands for them only roughly. The polaron's binding and mass count as no value, since so strongly coupled a carrier may well trap itself and hop, which a large polaron's model doesn't describe. The conductivity mass and the polaron's mass are unsure, since they depend on how the band is interpolated and averaged between the calculated directions.", "Holes, at Γ: the conductivity mass is 1.6, and α uses ⟨√m⟩² = 1.6. Summed over the polar modes, α is 6.88, and with a mean phonon of 22 meV the length √(ħ/2mω) is 10.3 Å. The polaron is bound by 176 meV, and its mass is 22. The polaron's binding and mass count as no value, since so strongly coupled a carrier may well trap itself and hop, which a large polaron's model doesn't describe.", "Each band within 0.12 eV of an edge is calculated out to 0.4 Å⁻¹ from it, and interpolated smoothly between the calculated directions. The conductivity mass is from the carriers' mean squared speed in those bands, by Boltzmann's weights. Their kT is set to two fifths of the phonons' energy, so that a parabolic band's current would be carried at that energy.", "For the coupling and the range of masses, a band is taken as a parabola in each direction, which understates α and the polaron's mass where it flattens further out. Where it doesn't reach the phonons' energy, the parabola is fitted where it comes nearest to that, and is rough. In the coupling, a split-off band counts by its Boltzmann factor at 300 K, or is left out if it's over 0.04 eV away and flat in some direction. A polaron's mass is the conductivity mass times the factor that Feynman's whole solution gives for the ellipsoid that best fits its band."]}, "run_times": {"this_property": ["r²SCAN+rVV10 finite-difference Γ-point phonons with their ground state (28 atoms, 3×3×3 k-mesh): 4.3 min on 16 vCPUs (Intel Xeon).", "r²SCAN DFPT permittivity and Born charges with their ground state (28 atoms, 3×3×3 k-mesh, further k-points of its own for the field's response): 29 s on 16 vCPUs (AMD EPYC).", "r²SCAN+rVV10 single point with band energies, 3 runs (28 atoms, 3×3×3 k-mesh): from 13 s (bands at 1 k-point) to 42 s (bands at 56 k-points) on 16 vCPUs (Intel Xeon), summing to 73 s.", "Together these used 95 vCPU-minutes."]}}